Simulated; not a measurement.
{"title": "Selective deposition: the packing of a layer of benzaldehyde on bare W(110)", "series": [{"series": "Selective deposition: a layer of benzaldehyde on each surface", "what_changes": "the surface"}, {"series": "Selective deposition: a layer of each inhibitor on bare W(110)", "what_changes": "the inhibitor"}], "layer": "a layer of C₇H₅O from benzaldehyde, held by O–W and C–W bonds", "equation": "benzaldehyde → C₇H₅O* + ½ H₂", "notation": "A star marks what is bound to the surface.", "method": {"slab": "The slab was cut from the bulk crystal, with 4 atomic layers. The lowest 2 are held at the bulk's places. Its pattern was then repeated in a wider cell. For this record DFT relaxed all but the 42 held atoms of the slab's 84 (W₈₄), in a periodic cell of 12.94 by 12.94 Å at 118° (1.48 nm²) that is 27.5 Å high.", "dft": "Plane-wave PAW DFT, with a cutoff of 540 eV (around which the plane waves fade out), a 2×2 mesh of k-points shifted from Γ by 0.5 and 0.5 of a step, Gaussian smearing of 0.2 eV and a dipole correction. Each gas is one molecule in a box, at the same cutoff. Structures were converged on r²SCAN+rVV10's own forces, nearly always to 0.04 eV/Å, and to 0.1 unless a doubt says otherwise, by our optimiser, in which a learned potential only chooses the next point. Each energy is then a single point with a search for lower electronic states, magnetic ones included. The values in optB88-vdW, rev-vdW-DF2 and RPBE are such single points on r²SCAN+rVV10's structures, and not those methods' own minima or saddles. RPBE has no dispersion term, so can put a state that dispersion binds, as it does a large adsorbed molecule, far too high.", "form": "Its form is the product of a first reaction on the clean face: scission of one of its C–H bonds. Our rule on r²SCAN+rVV10's rates picked it as the likeliest to last, of the forms that were calculated. The hydrogen that it leaves on the face is taken to go as H₂, with no barrier calculated. The fragment may well go on to lose more, which this layer leaves out.", "search": "Molecules were added one at a time, from 405 starts in all, which the potential PET-MAD (PET-MAD-S 1.6, learned from r²SCAN without spin), with D3(BJ) added, relaxed and ranked. The molecules could change their sites, and evenly spaced starts were tried too. The best were also annealed from 450 K with a second learned potential. At each listed coverage DFT took a few steps from the best few of each search, and relaxed the lowest. A lower packing may exist."}, "known_errors": ["This method's transition states missed our check against measurements: r²SCAN+rVV10 put 18 of 19, mostly of small molecules on silicon and metals, lower against the gas than experiments do, and was off by 0.38 eV on average (76% of their mean size, or 3.7 decades in a rate at 250 °C), and rev-vdW-DF2 by 0.30 eV (59%). A second check judged r²SCAN+rVV10's mean errors by pass marks that we fixed beforehand. Its measurements are mostly of small molecules, and its desorptions mostly of weakly bound ones, near 200 K. The 55 free-energy barriers to desorption from metals were 22% off, mostly too high, which passes, but is no better than guessing one value for all (rev-vdW-DF2 was 30% off, mostly too low, and misses). Without Au and Ag r²SCAN+rVV10's error is 32%, which would miss. The 31 on bare oxides and graphite were 18% off, which passes (rev-vdW-DF2 was 29% off, and misses). The 20 prefactors of desorption were 1.5 decades off, mostly too high, which only just passes, but is no better than guessing one value for all. The 16 free-energy barriers to a first reaction on metals were 26% off, mostly too low, which misses (rev-vdW-DF2 was 26% off, mostly too low, and misses). The 14 free-energy barriers to a layer's decomposition on metals were 51% off, mostly too high, which misses, and is no better than guessing one value for all (rev-vdW-DF2 was 50% off, and misses). The worst was four times too high, in a perfect layer that left its fragments no free site, and 3 more layers gave no value. The 10 chances that a precursor reacts at a collision were 4.2 decades off, too high in 8, which misses, and is no better than guessing one value for all (rev-vdW-DF2 was 4.0 decades off, too high in 8, and misses). About half of those references are our estimates from the dose that saturates a face, whereas the calculation is for its best site. The 12 chances that H₂ or CH₄ reacts at a collision with a metal were 1.6 decades off, too high in 12, which passes (rev-vdW-DF2 was 1.0 decades off, too high in 10, and passes). The 43 full layers' densities were 27% off, which misses. On metals the outcome was right for 42 of 43 molecules that react on heating, and 18 of 27 that leave whole, which misses. Another 5 of its slowest cases hadn't ended. No rate was checked for a precursor of Mo, Ru or Hf, on a native oxide, or for any precursor on a layer.", "Of 30 random early layers that were searched again, twice as hard and from another seed, 28 (nine on conductors) were compared in r²SCAN+rVV10, as the other two had since been given another form. The full layer's count changed in 10 (36%), by one molecule in seven and by two in three, so its density is rough. At the same coverage the mean energy of adding moved by 0.05 eV on average (4% of its mean size), either way. The first molecule's moved by over 0.1 eV in five, and by 0.69 eV (32%) at most.", "Every molecule takes one form, that of the first on the clean face, and counts only if it lies about as close to the face as that. Later reactions, such as further bonds to the face or cross-links, are left out, as are the barriers to adding each molecule. The cell holds a whole number of molecules, so the density comes in steps of 0.67 per nm². A real layer has disorder and gaps that so small a cell can't show.", "Energies are electronic ones, extrapolated to no smearing, with no zero-point, thermal or entropy terms and no spin–orbit coupling. They hold for this slab and coverage, and the slab's size wasn't varied for this case.", "These are calculated steps on ideal slabs, and no forecast of whether or where a film grows, even where the methods agree. A rule that we built on such steps called 22 of 50 published cases of selective deposition rightly (44%), where always saying “no selectivity” gets 25."], "coverages": {"about": "An energy of adding is the equation's, for each molecule that was added since the row before, and is negative where that is favourable. Heights are those of each molecule's top atom above the clean face's four highest heavy atoms. The hidden share and the widest opening (a circle's diameter) are of the molecules' van der Waals spheres, seen from straight above. The spacing is the mean distance to the nearest molecule's foot. Charges are Bader's, for each molecule's largest fragment. All but the energies are r²SCAN+rVV10's.", "in_order": [{"molecules": 0, "per_nm2": 0.0, "dipole_e_Å": 0.07, "work_function_eV": 4.96}, {"molecules": 1, "per_nm2": 0.7, "energy_of_adding_eV": {"r²SCAN+rVV10": -4.11, "rev-vdW-DF2": -3.63, "optB88-vdW": -3.33, "RPBE": -1.61}, "bonds_to_the_face": {"O–W": {"for_each_molecule": 1.0, "mean_Å": 1.97}, "C–W": {"for_each_molecule": 11.0, "mean_Å": 2.37}}, "heights_Å": [2.9], "spacing_Å": 12.9, "hidden_share": 0.28, "widest_opening_Å": 8.2, "charge_e": -2.12, "dipole_e_Å": 0.41, "work_function_eV": 4.54}, {"molecules": 2, "per_nm2": 1.3, "bonds_to_the_face": {"O–W": {"for_each_molecule": 1.0, "mean_Å": 1.98}, "C–W": {"for_each_molecule": 11.0, "mean_Å": 2.37}}, "heights_Å": [2.9, 2.9], "spacing_Å": 6.9, "hidden_share": 0.56, "widest_opening_Å": 5.0, "charge_e": -2.18, "dipole_e_Å": 0.63, "work_function_eV": 4.27}, {"molecules": 3, "per_nm2": 2.0, "is": "the full layer", "bonds_to_the_face": {"O–W": {"for_each_molecule": 1.7, "mean_Å": 2.11}, "C–W": {"for_each_molecule": 10.7, "mean_Å": 2.39}}, "heights_Å": [2.9, 2.9, 2.9], "spacing_Å": 7.0, "hidden_share": 0.83, "widest_opening_Å": 1.9, "charge_e": -2.16, "dipole_e_Å": 0.99, "work_function_eV": 3.84}, {"molecules": 4, "per_nm2": 2.7, "is": "one more than the full layer", "bonds_to_the_face": {"O–W": {"for_each_molecule": 1.5, "mean_Å": 2.1}, "C–W": {"for_each_molecule": 8.5, "mean_Å": 2.37}}, "heights_Å": [2.8, 2.9, 2.9, 6.9], "spacing_Å": 5.1, "hidden_share": 0.91, "widest_opening_Å": 1.4, "charge_e": -1.82, "dipole_e_Å": 1.06, "work_function_eV": 3.76}]}, "full_layer": {"criterion": "By our own criterion the layer is full once further molecules would each gain over 2.0 eV less than the first, on average. That is, roughly and within bounds of our own, how much more weakly a molecule could bind and still be taken up and stay at 200 °C.", "molecules": 3, "per_nm2": 2.0, "count_by_each_method_among_the_listed_coverages": {"r²SCAN+rVV10": 3, "rev-vdW-DF2": 3, "optB88-vdW": 3, "RPBE": 3}}, "values": [{"quantity": "the energy of adding the first molecule", "eV": {"r²SCAN+rVV10": -4.11, "rev-vdW-DF2": -3.63, "optB88-vdW": -3.33, "RPBE": -1.61}, "agreement": "The slab's 3 methods with dispersion agree on the sign, and span 0.78 eV, or 19% of r²SCAN+rVV10's value. RPBE, without dispersion, has the same sign as r²SCAN+rVV10."}, {"quantity": "the mean energy of adding a molecule, up to the full layer", "eV": {"r²SCAN+rVV10": -3.93, "rev-vdW-DF2": -3.5, "optB88-vdW": -3.24, "RPBE": -1.33}, "agreement": "The slab's 3 methods with dispersion agree on the sign, and span 0.69 eV, or 18% of r²SCAN+rVV10's value. RPBE, without dispersion, has the same sign as r²SCAN+rVV10."}], "notes": ["On a 3×3 mesh of k-points, r²SCAN+rVV10 moves the first molecule's energy by -0.07 eV (2%).", "On a 3×3 mesh of k-points, r²SCAN+rVV10 moves the full layer's mean energy by -0.03 eV (1%)."], "structure": {"about": "The full layer as r²SCAN+rVV10 relaxed it, in Å, without the hydrogens on carbon. The vacuum lies along +z.", "cell_in_the_plane": [[12.94, 0.0], [-5.99, 11.47]], "molecules": ["O -1.19 8.38 14.63; C -2.53 8.38 14.30; C -3.27 9.59 14.73; C -2.58 10.88 14.63; C -3.27 12.15 14.90; C -4.71 12.13 14.91; C -5.47 10.90 14.83; C -4.71 9.68 14.52", "O 0.98 3.68 14.23; C 0.96 5.12 14.22; C 2.19 5.65 14.77; C 3.36 4.74 14.76; C 4.70 5.27 14.99; C 4.84 6.70 15.10; C 3.75 7.57 15.08; C 2.39 7.06 14.92", "O 8.25 -0.71 14.23; C 9.52 -0.03 14.24; C 9.38 1.31 14.78; C 10.48 2.21 14.90; C 10.24 3.65 15.03; C 8.91 4.14 15.06; C 7.77 3.27 15.01; C 8.00 1.86 14.76"], "atoms_of_the_face_that_they_are_bonded_to": "W 2.43 3.80 12.70; W 2.09 6.62 12.64; W -0.58 8.26 12.74; W 4.82 4.94 12.77; W 4.64 7.69 12.76; W 1.91 9.30 12.67; W 7.64 0.62 12.71; W 7.54 3.28 12.79; W 4.55 10.39 12.68; W 10.30 1.63 12.64; W 10.06 4.39 12.77; W -3.13 7.07 12.70; W 7.14 8.69 12.62; W 0.08 0.01 12.70; W -0.18 2.74 12.65; W -0.43 5.55 12.65; W -3.29 9.83 12.60; W 2.58 1.11 12.74"}, "run_times": ["search for a layer's packing with the learned potential PET-MAD and D3(BJ), 9 runs (97 to 201 atoms): 228 to 1,349 s each on 32 vCPUs (AMD EPYC, Intel Xeon).", "r²SCAN+rVV10 relaxation, with the learned potential PET-MAD choosing the steps, 3 runs (84 to 110 atoms): 123 to 352 s each on 16 vCPUs (AMD EPYC).", "r²SCAN+rVV10 single point, with a search for lower electronic states, 12 runs (84 to 201 atoms): 892 to 1,745 s each on 16 vCPUs (AMD EPYC).", "anneals by molecular dynamics, and relaxations with a learned potential, and not DFT, 9 runs (97 to 201 atoms): 135 to 166 s each on one shared H100.", "r²SCAN+rVV10 start of a relaxation, with the learned potential PET-MAD choosing the steps, 43 runs (97 to 201 atoms): 205 to 821 s each on 16 vCPUs (AMD EPYC, Intel Xeon).", "r²SCAN+rVV10 relaxation of a molecule in the DFT code, with the learned potential PET-MAD choosing the steps, 2 runs (2 to 14 atoms): 11 to 75 s each on 8 vCPUs (AMD EPYC, Intel Xeon).", "r²SCAN+rVV10 single point of a molecule in the DFT code, with a search for lower electronic states, 2 runs (2 to 14 atoms): 20 to 97 s each on 8 vCPUs (AMD EPYC).", "search for a layer's weakest molecule with the learned potential PET-MAD and D3(BJ) (123 atoms): 39 s on 16 vCPUs (AMD EPYC).", "rev-vdW-DF2 single point, with a search for lower electronic states, 6 runs (84 to 136 atoms): 355 to 974 s each on 16 vCPUs (AMD EPYC, Intel Xeon).", "optB88-vdW single point, with a search for lower electronic states, 6 runs (84 to 136 atoms): 502 to 693 s each on 16 vCPUs (AMD EPYC, Intel Xeon).", "RPBE single point, with a search for lower electronic states, 6 runs (84 to 136 atoms): 458 to 569 s each on 16 vCPUs (AMD EPYC, Intel Xeon).", "rev-vdW-DF2 single point of a molecule in the DFT code, with a search for lower electronic states, 2 runs (2 to 14 atoms): 18 to 40 s each on 8 vCPUs (AMD EPYC).", "optB88-vdW single point of a molecule in the DFT code, with a search for lower electronic states, 2 runs (2 to 14 atoms): 16 to 38 s each on 8 vCPUs (AMD EPYC).", "RPBE single point of a molecule in the DFT code, with a search for lower electronic states, 2 runs (2 to 14 atoms): 9 to 19 s each on 8 vCPUs (AMD EPYC).", "r²SCAN+rVV10 single point, with a search for lower electronic states, 3 runs (84 to 123 atoms): 576 to 1,106 s each on 32 vCPUs (AMD EPYC)."]}